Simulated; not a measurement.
{"formula": "Cd4TeSeS2", "space_group": "I-42m", "property": "point defect", "of": {"defect": "N on S's site"}, "method": {"name": "r²SCAN+rVV10 supercell at one k-point, searched from several starting structures in PBEsol, corrected for its size, and set against HSE06's band edges", "program": "VASP 6.6.1, with our DFT code for the band edges and the permittivity, and pydefect 0.10.1 for the correction", "known_error": "Twenty-four acceptors' levels were 0.26 eV from measured ones on average, and mostly too deep; formation energies were 0.5 eV off for Schottky and Frenkel pairs, nearly all in halides, and a like calculation of neutral oxygen vacancies was 0.8 eV off."}, "notes": ["Charges from +3 to −1 were calculated, in a supercell of 48 atoms whose images lie 11.4 Å apart. There, at one mean-value k-point, away from Γ, VASP relaxed 17 defect structures with PBEsol, and then, with r²SCAN+rVV10, the best at each charge that the defect held. A relaxation stops, often at its first step in the second functional, once it is predicted to gain under 4 meV more in the first or 8 meV in the second, and that gain is counted. One that runs out of steps may have up to 50 meV left. The size correction (after Kumagai and Oba) uses a static permittivity of 9.8.", "Only the nearest neighbours are listed, so longer bonds may be left out.", "The remaining notes are on the crystal's structure and ground state.", "Without spin–orbit coupling, a narrow gap in r²SCAN+rVV10 of a compound of Sb, Te, Hg or Tl can be too wide as well as too narrow.", "With spin–orbit coupling a gap in r²SCAN+rVV10 is usually too narrow, so it needn't be nearer the real one than the gap without."], "caution": "Some of these results are doubtful; see the notes after them.", "values": {"stable_charges": null, "transition_levels": null, "formation_energy_with_fermi_level_at_valence_band_top_eV": null, "formation_energy_with_fermi_level_in_mid_gap_eV": null}, "structure": {"cell": {"a": 6.09, "c": 12.104}, "sites": [["Cd", "8i", 0.2392, 0.2392, 0.3644], ["Te", "2a", 0, 0, 0], ["Se", "2b", 0, 0, 0.5], ["S", "4d", 0, 0.5, 0.25]], "relaxed_in": "r²SCAN+rVV10", "starting_structure": "a calculated one from the Alexandria database"}, "ground_state": {"method": "r²SCAN+rVV10", "program": "our DFT code", "energy_above_hull_meV_per_atom": 24, "magnetic_order": "none"}, "notes_on_the_results": {"notes": ["The band edges are HSE06's, by our DFT code, 1.6 eV apart. Aligned by the mean electrostatic potential, HSE06's valence-band top lies 0.28 eV below r²SCAN+rVV10's, and its conduction-band bottom 0.23 eV above r²SCAN+rVV10's, whose gap is 1.08 eV with the supercell's settings. These values leave out spin–orbit coupling, which narrows the ground state's gap by 0.14 eV. Unless it is said below, a deep level stays put while those edges move, so its depth changes by that edge's shift.", "The defect's levels aren't settled, since at a charge of 0 the whole cell rearranged. Started from the same rearrangement, the perfect supercell gains nothing that matters in PBEsol, so the rearrangement is the defect's own, and reaches too far for this cell.", "The study goes on without counting those runs of the defect, so none of the numbers below is settled. As the Fermi level rises through the gap, the defect's charge goes from 0 to −1. (0/−1) lies 0.36 eV above the valence-band top and 1.23 eV below the conduction-band bottom: its hole traps itself on a single N (one with 4 Cd neighbours), though it is at the point of spreading. That comes from the closed shell's own orbital, counted from the band edge, which avoids the self-interaction that spreads such a carrier. This level moves with that edge, so HSE06's shift is no part of its depth. In our tests a carrier that spreads this far over its neighbours came out 0.2 to 0.3 eV too deep in a cell of the usual size.", "At a charge of −1, it has 4 Cd at 2.18 Å, where S had 4 Cd at 2.56 Å. At a charge of 0 the defect has the trapped hole. 38% of its orbital is on one N. The N's 4 bonds to Cd, of 2.18 Å, lengthen by 0.04 Å.", "Formation energy, not settled: 2.93 eV with the Fermi level in mid-gap (3.37 eV at the valence-band top and 2.13 eV at the conduction-band bottom), under the conditions of growth that favour the defect most, with chemical potentials, counted from the elements at 0 K, of −1.03 eV for N and −1.57 eV for S, in equilibrium with elemental Cd, N₂ gas at 1000 K and 1 bar and solid CdS from the Materials Project. These energies put the crystal 24 meV per atom above its competing phases of other formulas, which is within the functional's error, so it is taken as level with them, which narrows the chemical potentials' range or fixes them.", "At a charge of 0 the defect can capture an electron from the conduction-band bottom, which frees 1.23 eV. Its luminescence isn't settled, since its levels aren't, so these numbers are only for information. The atoms then move, by 4.3 amu^½ Å in mass-weighted distance, and give 0.23 eV to phonons, so the emission peaks at 1.00 eV. Of that relaxation, 0.10 eV is the correction for the cell's size, mostly for the ions' polarisation beyond it. The motion and its forces are only those within the cell. By the forces that set off that motion, the phonons' mean energy is 17 meV, and so the Huang–Rhys factor is 14. That makes the band 0.15 eV wide at half its height in the cold, and 0.26 eV at 300 K. The two states' parabolas cross 1.1 eV up, which is the classical barrier to capture without light. Any error in HSE06's gap passes into these energies.", "At a charge of 0 and −1 at least one starting structure didn't settle, or rearranged the whole cell, and is left out.", "These further numbers aren't settled. A state at a charge of 0 isn't counted, since the whole cell rearranged. If it is counted, then by r²SCAN+rVV10's own states, at +3, +2, +1, 0 and −1, without the trapped one, the uncounted state at a charge of 0 misses being stable by 1.51 eV."]}, "run_times": {"this_property": ["Our DFT code, r²SCAN single point, 2 runs (8 atoms): 6 s (75 k-points) and 24 s (200 k-points) on 4 vCPUs.", "Our DFT code, r²SCAN single point with band energies, 3 runs (8 atoms, 75 k-points): from 10 s (bands at 4 k-points) to 15 s (bands at 3 k-points) on 4 vCPUs (Intel Xeon), summing to 36 s.", "Our DFT code, HSE06 single point (8 atoms, 75 k-points): 44 s on 16 vCPUs (AMD EPYC).", "Our DFT code, r²SCAN DFPT Γ-point phonons, permittivity and Born charges with their ground state (8 atoms, 5×5×5 k-mesh, 8×8×8 k-mesh for the density and further k-points of its own for the field's response): 2.3 min on 16 vCPUs (AMD EPYC).", "pydefect, finite-size charge corrections, 21 runs: 2 to 4 s each on 4 vCPUs (AMD EPYC), summing to 61 s.", "Its runs, timed or not, include those on the perfect crystal, and any on an element, but not those behind its hull of competing phases."]}}